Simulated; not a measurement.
{"formula": "La5Mo2O12", "space_group": "P1", "property": "surface energy and band edges", "of": {"face": "(0 0 1)", "terminations": ["LaO2, with 2 O at 0.73 Å beneath it as cut", "La, with 2 O at 0.47 Å and La at 1.08 Å beneath it as cut"]}, "method": {"name": "r²SCAN+U (U = 2.7 eV on Mo) on a slab", "program": "dft"}, "notes": ["Those differ slightly, which adds to the error of any difference between the runs, and can by itself fail a check.", "The cut breaks 15.2 La–O (2.43 to 2.59 Å) bonds per nm², for the two new faces together.", "The slab's two sides differ, so its energy and stress are their means, and any pair of numbers is in the order of the terminations.", "With a U, the d or f electrons at a face may have several states, and no other was sought.", "The slab is bare and stoichiometric. A learned potential (PET-OMat) chose its cut.", "The remaining notes are on the crystal's structure and ground state.", "The gap in r²SCAN+U may be too narrow, but a U on Mo or W can also open a gap in a crystal that is really a metal.", "r²SCAN+U can choose the wrong magnetic order, or give one to a crystal that really has none.", "With a U, an order of the d orbitals can distort a crystal far more than it really does."], "caution": "Some of these results are doubtful; see the notes after them.", "values": {"mean_surface_energy_J_per_m2": null, "ionisation_energy_eV": null, "electron_affinity_eV": null}, "structure": {"cell": {"a": 6.127, "b": 7.141, "c": 7.823, "alpha": 105.71, "beta": 90.06, "gamma": 115.33}, "sites": [["La", "1a", 0, 0, 0], ["La", "1a", 0.0043, 0.9998, 0.5273], ["La", "1a", 0.3819, 0.7656, 0.7167], ["La", "1a", 0.388, 0.7633, 0.1893], ["La", "1a", 0.6922, 0.3826, 0.8552], ["Mo", "1a", 0.4666, 0.3814, 0.359], ["Mo", "1a", 0.9382, 0.3821, 0.3531], ["O", "1a", 0.1005, 0.6964, 0.9384], ["O", "1a", 0.1214, 0.7045, 0.4385], ["O", "1a", 0.2001, 0.3802, 0.525], ["O", "1a", 0.2096, 0.3842, 0.1835], ["O", "1a", 0.2857, 0.0764, 0.2803], ["O", "1a", 0.2895, 0.0734, 0.7811], ["O", "1a", 0.5914, 0.6868, 0.4321], ["O", "1a", 0.5987, 0.6924, 0.9354], ["O", "1a", 0.6912, 0.3846, 0.541], ["O", "1a", 0.6982, 0.3781, 0.1764], ["O", "1a", 0.7858, 0.0676, 0.7757], ["O", "1a", 0.7995, 0.0592, 0.2827]], "relaxed_in": "r²SCAN+U (U = 2.7 eV on Mo)", "starting_structure": "a calculated one from the Alexandria database", "slab": {"atoms": 114, "thickness_A": 22.4, "surface_cell": {"a": 7.14, "b": 11.24, "gamma": 99.7}}}, "ground_state": {"method": "r²SCAN+U", "program": "dft", "energy_above_hull_meV_per_atom": 0, "magnetic_order": "antiferromagnetic"}, "notes_on_the_results": {"notes": ["As cut, the slab has an electric field inside, from a polar cut or from charge that passes between its sides, and it wasn't relaxed. Another termination of this face needn't have one. Such a field tilts a slab's levels, and makes its energy depend on its thickness. So its figures are unreliable, and none is given as a value.", "The remaining notes are on the crystal's structure and ground state.", "The crystal's structure is within 0.1 Å of space group C2.", "The crystal's relaxation began in space group C2/m with 19 atoms in the primitive cell, and didn't keep that symmetry.", "A U works against bonds between atoms of Mo or W, and favours moments in their place. In this crystal, atoms of Mo or W have moments, and their polyhedra share edges or faces. Not all such neighbours really bond. But if these do, their moments, their couplings and the gap may be false, and a form with shorter bonds may be more stable. An oxide may also seem much more stable than it is: of 36 with such moments, the U lowered the energy above the hull in 28, and by over 100 meV per atom in 11."], "on_the_method": {"known_error": "None applies, since it gives no value."}}, "run_times": {"this_property": ["The learned potential PET-OMat, first guess at the structure, which DFT may not use (38 atoms): 12 s on 4 vCPUs (AMD EPYC).", "The learned potential PET-OMat, screening and relaxations of candidate slabs, 7 runs: from 9 s (at most 96 atoms) to 11 min (at most 200 atoms, 9 faces) on 16 vCPUs (AMD EPYC), summing to 27 min.", "r²SCAN+U single point, with its SCF unconverged, 2 runs (6 k-points, spin-polarised, cell with vacuum): 32 min (114 atoms) and 68 min (152 atoms) on 32 vCPUs (AMD EPYC).", "r²SCAN+U single point, 5 runs (6 k-points, spin-polarised, cell with vacuum): from 26 min (114 atoms) to 2.1 h (152 atoms) on 32 vCPUs, summing to 5.0 h.", "r²SCAN+U single point (76 atoms, 9 k-points, spin-polarised, cell with vacuum): 15 min on 16 vCPUs (AMD EPYC).", "r²SCAN+U single point, 17 runs (spin-polarised): from 29 s (38 atoms, 24 k-points) to 5.4 min (38 atoms, 336 k-points) on 16 vCPUs (AMD EPYC), summing to 38 min.", "r²SCAN+U single point, 6 runs (spin-polarised): from 3.6 min (38 atoms, 448 k-points) to 91 min (190 atoms, 32 k-points, cell with vacuum) on 32 vCPUs, summing to 4.1 h.", "r²SCAN+U relaxation in a fixed cell, 5 runs (spin-polarised): from 1.7 min (38 atoms, 24 k-points, 8 steps) to 10 min (114 atoms, 6 k-points, cell with vacuum, 10 steps) on 16 vCPUs (AMD EPYC), summing to 34 min.", "r²SCAN+U single point with band energies, 3 runs (spin-polarised): from 22 s (38 atoms, 18 k-points, bands at 1 k-point) to 8.7 min (114 atoms, 6 k-points, bands at 17 k-points, cell with vacuum) on 16 vCPUs (AMD EPYC), summing to 17 min.", "HSE06 single point with band energies (38 atoms, 18 k-points, bands at 3 k-points, spin-polarised): 2.3 min on 32 vCPUs (AMD EPYC).", "PBEsol+U single point, 2 runs (38 atoms, 4 k-points, spin-polarised): 17 s each on 4 vCPUs (AMD EPYC).", "PBEsol+U search for the lowest filling of the orbitals (38 atoms, 4 k-points, spin-polarised, light settings): 2.9 min on 4 vCPUs (AMD EPYC).", "HSE06 single point with band energies (38 atoms, 18 k-points, bands at 3 k-points, spin-polarised): 15 min on 32 vCPUs (AMD EPYC).", "HSE06 single point, 2 runs (76 atoms, 2 k-points, spin-polarised, cell with vacuum): 45 min each on 32 vCPUs.", "r²SCAN+U single point, out of memory, 2 runs (152 atoms, spin-polarised, cell with vacuum): 29 s (6 k-points) and 99 s (28 k-points) on 32 vCPUs.", "Together these used 436 vCPU-hours.", "These runs were for 8 cuts of its faces together."]}}